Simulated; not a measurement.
{"series": "An insertion into one of a surface atom's bonds (the etchant: CF₂; the atom's end groups: F₂; the atom's bonds to the solid: 2; the kind of bond: one to the solid)", "what_changes": "the surface and its site", "about": "These values are gathered from the members' own records, and the series may have further members that aren't given here. A pair of members is compared in the methods that have both. The methods disagree on it if two put it in opposite orders, each by more than any stated margin, and it's otherwise too close to tell if one is within that margin. Signs are counted likewise. A percentage is null where the mean size is within the margin. Agreement between methods doesn't show that they're right.", "quantities": [{"quantity": "the barrier from the lowest earlier minimum on the surface to the saddle, in eV", "methods_and_checks": ["Plane-wave PAW DFT on slabs in VASP 6.6.1, with no zero-point terms. A learned potential proposed the structures, r²SCAN+rVV10 converged them, and any other method is a single point on those. Where 17 saddles from the same search were set against experiments, mostly for small molecules on silicon and metals, r²SCAN+rVV10's energy from the gas was off by 0.38 eV on average (70% of their mean size), and too low in 16. Against seven measured activation energies of eliminations from silanes, halodisilanes and germanes in the gas, r²SCAN+rVV10 with zero-point terms was off by 0.18 eV on average (8%), and missed our mark on the changes between like reactions (0.28 eV off, or about 100% of their mean size). On those molecules ωB97M-V (7%) and CCSD(T) (5%) met our marks. These checks, and any counts of repeated searches, are from calculations in our DFT code, another code. The quickest 26 of 28 steps that were searched afresh in both codes had the same sort of outcome, though in one a search found only a part of the path. Their r²SCAN+rVV10 barriers and other energies differed by a mean 0.018 eV (under 2%), and by at most 0.05 eV but for two reaction energies (0.13 and 0.28 eV), whose searches probably found different products. The other 2 weren't compared. RPBE has no dispersion term, so can put a state that dispersion binds, as it does a large adsorbed molecule, far too high. The methods' agreement is therefore also counted without it. A value “on a cluster” is a hybrid's on the slab, corrected to the named method on a cluster that is cut from it, and so isn't independent of that hybrid's."], "members": [{"member": "amorphous SiO₂ with 4.1 F per nm²; site 2; (*O)₂SiF₂; bond to *O (a back bond)", "note": "Its own record lists a doubt.", "r²SCAN+rVV10": 0.54, "CCSD(T) on a cluster": 0.87, "HSE06-D3(BJ)": 0.55, "rev-vdW-DF2": 0.48, "RPBE": 0.43, "ωB97M-V on a cluster": 0.78}, {"member": "α-quartz SiO₂(0001) with 9.7 F per nm²; site 1; (*O)₂SiF₂; bond to *O (a back bond)", "note": "Its own record lists a doubt.", "r²SCAN+rVV10": 0.7, "CCSD(T) on a cluster": 1.15, "HSE06-D3(BJ)": 0.83, "rev-vdW-DF2": 0.71, "RPBE": 1.14, "ωB97M-V on a cluster": 1.06}, {"member": "α-quartz SiO₂(0001) with 9.7 geminal silanols per nm²; site 1; (*O)₂SiF₂; bond to *O (a back bond)", "note": "Its own record lists a doubt.", "r²SCAN+rVV10": 1.09, "CCSD(T) on a cluster": 1.6, "HSE06-D3(BJ)": 1.25, "rev-vdW-DF2": 1.11, "RPBE": 1.64, "ωB97M-V on a cluster": 1.47}], "agreement": {"margin": 0.03, "all methods but CCSD(T) on a cluster and RPBE and ωB97M-V on a cluster": {"on_each_member's_sign": {"agree": 3, "disagree": 0}, "on_each_pair's_order": {"agree": 3, "disagree": 0}}, "all methods": {"on_each_member's_sign": {"agree": 3, "disagree": 0}, "on_each_pair's_order": {"agree": 3, "disagree": 0}}, "HSE06-D3(BJ) against r²SCAN+rVV10": {"on_each_member's_sign": {"agree": 3, "disagree": 0}, "on_each_pair's_order": {"agree": 3, "disagree": 0}, "mean_difference": 0.1, "mean_absolute_difference_as_percent_of_the_mean_size": 12.9, "mean_absolute_difference_in_changes_between_members_as_percent_of_their_mean_size": 27.3}, "rev-vdW-DF2 against r²SCAN+rVV10": {"on_each_member's_sign": {"agree": 3, "disagree": 0}, "on_each_pair's_order": {"agree": 3, "disagree": 0}, "mean_difference": -0.01, "mean_absolute_difference_as_percent_of_the_mean_size": 3.9, "mean_absolute_difference_in_changes_between_members_as_percent_of_their_mean_size": 14.5}, "CCSD(T) on a cluster against r²SCAN+rVV10": {"on_each_member's_sign": {"agree": 3, "disagree": 0}, "on_each_pair's_order": {"agree": 3, "disagree": 0}, "mean_difference": 0.43, "mean_absolute_difference_as_percent_of_the_mean_size": 55.4, "mean_absolute_difference_in_changes_between_members_as_percent_of_their_mean_size": 32.7}, "RPBE against r²SCAN+rVV10": {"on_each_member's_sign": {"agree": 3, "disagree": 0}, "on_each_pair's_order": {"agree": 3, "disagree": 0}, "mean_difference": 0.293, "mean_absolute_difference_as_percent_of_the_mean_size": 47.2, "mean_absolute_difference_in_changes_between_members_as_percent_of_their_mean_size": 120.0}, "ωB97M-V on a cluster against r²SCAN+rVV10": {"on_each_member's_sign": {"agree": 3, "disagree": 0}, "on_each_pair's_order": {"agree": 3, "disagree": 0}, "mean_difference": 0.327, "mean_absolute_difference_as_percent_of_the_mean_size": 42.1, "mean_absolute_difference_in_changes_between_members_as_percent_of_their_mean_size": 25.5}}}, {"quantity": "the largest rise on the whole way from the reactants to the products, any desorption included, in eV", "methods_and_checks": ["Plane-wave PAW DFT on slabs in VASP 6.6.1, with no zero-point terms. A learned potential proposed the structures, r²SCAN+rVV10 converged them, and any other method is a single point on those. Where 17 saddles from the same search were set against experiments, mostly for small molecules on silicon and metals, r²SCAN+rVV10's energy from the gas was off by 0.38 eV on average (70% of their mean size), and too low in 16. Against seven measured activation energies of eliminations from silanes, halodisilanes and germanes in the gas, r²SCAN+rVV10 with zero-point terms was off by 0.18 eV on average (8%), and missed our mark on the changes between like reactions (0.28 eV off, or about 100% of their mean size). On those molecules ωB97M-V (7%) and CCSD(T) (5%) met our marks. These checks, and any counts of repeated searches, are from calculations in our DFT code, another code. The quickest 26 of 28 steps that were searched afresh in both codes had the same sort of outcome, though in one a search found only a part of the path. Their r²SCAN+rVV10 barriers and other energies differed by a mean 0.018 eV (under 2%), and by at most 0.05 eV but for two reaction energies (0.13 and 0.28 eV), whose searches probably found different products. The other 2 weren't compared. RPBE has no dispersion term, so can put a state that dispersion binds, as it does a large adsorbed molecule, far too high. The methods' agreement is therefore also counted without it. A value “on a cluster” is a hybrid's on the slab, corrected to the named method on a cluster that is cut from it, and so isn't independent of that hybrid's."], "members": [{"member": "amorphous SiO₂ with 4.1 F per nm²; site 2; (*O)₂SiF₂; bond to *O (a back bond)", "note": "Its own record lists a doubt.", "r²SCAN+rVV10": 0.54, "CCSD(T) on a cluster": 0.87, "HSE06-D3(BJ)": 0.55, "rev-vdW-DF2": 0.48, "RPBE": 0.84, "ωB97M-V on a cluster": 0.78}, {"member": "α-quartz SiO₂(0001) with 9.7 F per nm²; site 1; (*O)₂SiF₂; bond to *O (a back bond)", "note": "Its own record lists a doubt.", "r²SCAN+rVV10": 0.7, "CCSD(T) on a cluster": 1.15, "HSE06-D3(BJ)": 0.83, "rev-vdW-DF2": 0.71, "RPBE": 1.25, "ωB97M-V on a cluster": 1.06}, {"member": "α-quartz SiO₂(0001) with 9.7 geminal silanols per nm²; site 1; (*O)₂SiF₂; bond to *O (a back bond)", "note": "Its own record lists a doubt.", "r²SCAN+rVV10": 1.09, "CCSD(T) on a cluster": 1.6, "HSE06-D3(BJ)": 1.25, "rev-vdW-DF2": 1.11, "RPBE": 1.64, "ωB97M-V on a cluster": 1.47}], "agreement": {"margin": 0.03, "all methods but CCSD(T) on a cluster and RPBE and ωB97M-V on a cluster": {"on_each_member's_sign": {"agree": 3, "disagree": 0}, "on_each_pair's_order": {"agree": 3, "disagree": 0}}, "all methods": {"on_each_member's_sign": {"agree": 3, "disagree": 0}, "on_each_pair's_order": {"agree": 3, "disagree": 0}}, "HSE06-D3(BJ) against r²SCAN+rVV10": {"on_each_member's_sign": {"agree": 3, "disagree": 0}, "on_each_pair's_order": {"agree": 3, "disagree": 0}, "mean_difference": 0.1, "mean_absolute_difference_as_percent_of_the_mean_size": 12.9, "mean_absolute_difference_in_changes_between_members_as_percent_of_their_mean_size": 27.3}, "rev-vdW-DF2 against r²SCAN+rVV10": {"on_each_member's_sign": {"agree": 3, "disagree": 0}, "on_each_pair's_order": {"agree": 3, "disagree": 0}, "mean_difference": -0.01, "mean_absolute_difference_as_percent_of_the_mean_size": 3.9, "mean_absolute_difference_in_changes_between_members_as_percent_of_their_mean_size": 14.5}, "CCSD(T) on a cluster against r²SCAN+rVV10": {"on_each_member's_sign": {"agree": 3, "disagree": 0}, "on_each_pair's_order": {"agree": 3, "disagree": 0}, "mean_difference": 0.43, "mean_absolute_difference_as_percent_of_the_mean_size": 55.4, "mean_absolute_difference_in_changes_between_members_as_percent_of_their_mean_size": 32.7}, "RPBE against r²SCAN+rVV10": {"on_each_member's_sign": {"agree": 3, "disagree": 0}, "on_each_pair's_order": {"agree": 3, "disagree": 0}, "mean_difference": 0.467, "mean_absolute_difference_as_percent_of_the_mean_size": 60.1, "mean_absolute_difference_in_changes_between_members_as_percent_of_their_mean_size": 45.5}, "ωB97M-V on a cluster against r²SCAN+rVV10": {"on_each_member's_sign": {"agree": 3, "disagree": 0}, "on_each_pair's_order": {"agree": 3, "disagree": 0}, "mean_difference": 0.327, "mean_absolute_difference_as_percent_of_the_mean_size": 42.1, "mean_absolute_difference_in_changes_between_members_as_percent_of_their_mean_size": 25.5}}}, {"quantity": "the saddle's energy from the gas, in eV", "methods_and_checks": ["Plane-wave PAW DFT on slabs in VASP 6.6.1, with no zero-point terms. A learned potential proposed the structures, r²SCAN+rVV10 converged them, and any other method is a single point on those. Where 17 saddles from the same search were set against experiments, mostly for small molecules on silicon and metals, r²SCAN+rVV10's energy from the gas was off by 0.38 eV on average (70% of their mean size), and too low in 16. Against seven measured activation energies of eliminations from silanes, halodisilanes and germanes in the gas, r²SCAN+rVV10 with zero-point terms was off by 0.18 eV on average (8%), and missed our mark on the changes between like reactions (0.28 eV off, or about 100% of their mean size). On those molecules ωB97M-V (7%) and CCSD(T) (5%) met our marks. These checks, and any counts of repeated searches, are from calculations in our DFT code, another code. The quickest 26 of 28 steps that were searched afresh in both codes had the same sort of outcome, though in one a search found only a part of the path. Their r²SCAN+rVV10 barriers and other energies differed by a mean 0.018 eV (under 2%), and by at most 0.05 eV but for two reaction energies (0.13 and 0.28 eV), whose searches probably found different products. The other 2 weren't compared. RPBE has no dispersion term, so can put a state that dispersion binds, as it does a large adsorbed molecule, far too high. The methods' agreement is therefore also counted without it. A value “on a cluster” is a hybrid's on the slab, corrected to the named method on a cluster that is cut from it, and so isn't independent of that hybrid's."], "members": [{"member": "amorphous SiO₂ with 4.1 F per nm²; site 2; (*O)₂SiF₂; bond to *O (a back bond)", "note": "Its own record lists a doubt.", "r²SCAN+rVV10": 0.23, "CCSD(T) on a cluster": 0.67, "HSE06-D3(BJ)": 0.35, "rev-vdW-DF2": 0.25, "RPBE": 0.84, "ωB97M-V on a cluster": 0.57}, {"member": "α-quartz SiO₂(0001) with 9.7 F per nm²; site 1; (*O)₂SiF₂; bond to *O (a back bond)", "note": "Its own record lists a doubt.", "r²SCAN+rVV10": 0.45, "CCSD(T) on a cluster": 0.98, "HSE06-D3(BJ)": 0.64, "rev-vdW-DF2": 0.53, "RPBE": 1.25, "ωB97M-V on a cluster": 0.86}, {"member": "α-quartz SiO₂(0001) with 9.7 geminal silanols per nm²; site 1; (*O)₂SiF₂; bond to *O (a back bond)", "note": "Its own record lists a doubt.", "r²SCAN+rVV10": 0.58, "CCSD(T) on a cluster": 1.16, "HSE06-D3(BJ)": 0.81, "rev-vdW-DF2": 0.66, "RPBE": 1.53, "ωB97M-V on a cluster": 1.03}], "agreement": {"margin": 0.03, "all methods but CCSD(T) on a cluster and RPBE and ωB97M-V on a cluster": {"on_each_member's_sign": {"agree": 3, "disagree": 0}, "on_each_pair's_order": {"agree": 3, "disagree": 0}}, "all methods": {"on_each_member's_sign": {"agree": 3, "disagree": 0}, "on_each_pair's_order": {"agree": 3, "disagree": 0}}, "HSE06-D3(BJ) against r²SCAN+rVV10": {"on_each_member's_sign": {"agree": 3, "disagree": 0}, "on_each_pair's_order": {"agree": 3, "disagree": 0}, "mean_difference": 0.18, "mean_absolute_difference_as_percent_of_the_mean_size": 42.9, "mean_absolute_difference_in_changes_between_members_as_percent_of_their_mean_size": 31.4}, "rev-vdW-DF2 against r²SCAN+rVV10": {"on_each_member's_sign": {"agree": 3, "disagree": 0}, "on_each_pair's_order": {"agree": 3, "disagree": 0}, "mean_difference": 0.06, "mean_absolute_difference_as_percent_of_the_mean_size": 14.3, "mean_absolute_difference_in_changes_between_members_as_percent_of_their_mean_size": 17.1}, "CCSD(T) on a cluster against r²SCAN+rVV10": {"on_each_member's_sign": {"agree": 3, "disagree": 0}, "on_each_pair's_order": {"agree": 3, "disagree": 0}, "mean_difference": 0.517, "mean_absolute_difference_as_percent_of_the_mean_size": 123.0, "mean_absolute_difference_in_changes_between_members_as_percent_of_their_mean_size": 40.0}, "RPBE against r²SCAN+rVV10": {"on_each_member's_sign": {"agree": 3, "disagree": 0}, "on_each_pair's_order": {"agree": 3, "disagree": 0}, "mean_difference": 0.787, "mean_absolute_difference_as_percent_of_the_mean_size": 187.3, "mean_absolute_difference_in_changes_between_members_as_percent_of_their_mean_size": 97.1}, "ωB97M-V on a cluster against r²SCAN+rVV10": {"on_each_member's_sign": {"agree": 3, "disagree": 0}, "on_each_pair's_order": {"agree": 3, "disagree": 0}, "mean_difference": 0.4, "mean_absolute_difference_as_percent_of_the_mean_size": 95.2, "mean_absolute_difference_in_changes_between_members_as_percent_of_their_mean_size": 31.4}}}, {"quantity": "the adsorption energy, in eV", "methods_and_checks": ["Plane-wave PAW DFT on slabs in VASP 6.6.1, with no zero-point terms. A learned potential proposed the structures, r²SCAN+rVV10 converged them, and any other method is a single point on those. Where 17 saddles from the same search were set against experiments, mostly for small molecules on silicon and metals, r²SCAN+rVV10's energy from the gas was off by 0.38 eV on average (70% of their mean size), and too low in 16. Against seven measured activation energies of eliminations from silanes, halodisilanes and germanes in the gas, r²SCAN+rVV10 with zero-point terms was off by 0.18 eV on average (8%), and missed our mark on the changes between like reactions (0.28 eV off, or about 100% of their mean size). On those molecules ωB97M-V (7%) and CCSD(T) (5%) met our marks. These checks, and any counts of repeated searches, are from calculations in our DFT code, another code. The quickest 26 of 28 steps that were searched afresh in both codes had the same sort of outcome, though in one a search found only a part of the path. Their r²SCAN+rVV10 barriers and other energies differed by a mean 0.018 eV (under 2%), and by at most 0.05 eV but for two reaction energies (0.13 and 0.28 eV), whose searches probably found different products. The other 2 weren't compared. RPBE has no dispersion term, so can put a state that dispersion binds, as it does a large adsorbed molecule, far too high. The methods' agreement is therefore also counted without it. A value “on a cluster” is a hybrid's on the slab, corrected to the named method on a cluster that is cut from it, and so isn't independent of that hybrid's."], "members": [{"member": "amorphous SiO₂ with 4.1 F per nm²; site 2; (*O)₂SiF₂; bond to *O (a back bond)", "note": "Its own record lists a doubt.", "r²SCAN+rVV10": -0.32, "CCSD(T) on a cluster": -0.19, "HSE06-D3(BJ)": -0.2, "rev-vdW-DF2": -0.23, "RPBE": 0.41, "ωB97M-V on a cluster": -0.2}, {"member": "α-quartz SiO₂(0001) with 9.7 F per nm²; site 1; (*O)₂SiF₂; bond to *O (a back bond)", "note": "Its own record lists a doubt.", "r²SCAN+rVV10": -0.26, "CCSD(T) on a cluster": -0.18, "HSE06-D3(BJ)": -0.19, "rev-vdW-DF2": -0.19, "RPBE": 0.11, "ωB97M-V on a cluster": -0.2}, {"member": "α-quartz SiO₂(0001) with 9.7 geminal silanols per nm²; site 1; (*O)₂SiF₂; bond to *O (a back bond)", "note": "Its own record lists a doubt.", "r²SCAN+rVV10": -0.51, "CCSD(T) on a cluster": -0.44, "HSE06-D3(BJ)": -0.45, "rev-vdW-DF2": -0.45, "RPBE": -0.11, "ωB97M-V on a cluster": -0.44}], "agreement": {"margin": 0.03, "all methods but CCSD(T) on a cluster and RPBE and ωB97M-V on a cluster": {"on_each_member's_sign": {"agree": 3, "disagree": 0}, "on_each_pair's_order": {"agree": 2, "disagree": 0, "too_close_to_tell": 1}}, "all methods": {"on_each_member's_sign": {"agree": 1, "disagree": 2}, "on_each_pair's_order": {"agree": 2, "disagree": 1}}, "HSE06-D3(BJ) against r²SCAN+rVV10": {"on_each_member's_sign": {"agree": 3, "disagree": 0}, "on_each_pair's_order": {"agree": 2, "disagree": 0, "too_close_to_tell": 1}, "mean_difference": 0.0833, "mean_absolute_difference_as_percent_of_the_mean_size": 22.9, "mean_absolute_difference_in_changes_between_members_as_percent_of_their_mean_size": 24.0}, "rev-vdW-DF2 against r²SCAN+rVV10": {"on_each_member's_sign": {"agree": 3, "disagree": 0}, "on_each_pair's_order": {"agree": 3, "disagree": 0}, "mean_difference": 0.0733, "mean_absolute_difference_as_percent_of_the_mean_size": 20.2, "mean_absolute_difference_in_changes_between_members_as_percent_of_their_mean_size": 12.0}, "CCSD(T) on a cluster against r²SCAN+rVV10": {"on_each_member's_sign": {"agree": 3, "disagree": 0}, "on_each_pair's_order": {"agree": 2, "disagree": 0, "too_close_to_tell": 1}, "mean_difference": 0.0933, "mean_absolute_difference_as_percent_of_the_mean_size": 25.7, "mean_absolute_difference_in_changes_between_members_as_percent_of_their_mean_size": 24.0}, "RPBE against r²SCAN+rVV10": {"on_each_member's_sign": {"agree": 1, "disagree": 2}, "on_each_pair's_order": {"agree": 2, "disagree": 1}, "mean_difference": 0.5, "mean_absolute_difference_as_percent_of_the_mean_size": 137.6, "mean_absolute_difference_in_changes_between_members_as_percent_of_their_mean_size": 144.0}, "ωB97M-V on a cluster against r²SCAN+rVV10": {"on_each_member's_sign": {"agree": 3, "disagree": 0}, "on_each_pair's_order": {"agree": 2, "disagree": 0, "too_close_to_tell": 1}, "mean_difference": 0.0833, "mean_absolute_difference_as_percent_of_the_mean_size": 22.9, "mean_absolute_difference_in_changes_between_members_as_percent_of_their_mean_size": 24.0}}}, {"quantity": "the reaction energy, in eV", "methods_and_checks": ["Plane-wave PAW DFT on slabs in VASP 6.6.1, with no zero-point terms. A learned potential proposed the structures, r²SCAN+rVV10 converged them, and any other method is a single point on those. Where 17 saddles from the same search were set against experiments, mostly for small molecules on silicon and metals, r²SCAN+rVV10's energy from the gas was off by 0.38 eV on average (70% of their mean size), and too low in 16. Against seven measured activation energies of eliminations from silanes, halodisilanes and germanes in the gas, r²SCAN+rVV10 with zero-point terms was off by 0.18 eV on average (8%), and missed our mark on the changes between like reactions (0.28 eV off, or about 100% of their mean size). On those molecules ωB97M-V (7%) and CCSD(T) (5%) met our marks. These checks, and any counts of repeated searches, are from calculations in our DFT code, another code. The quickest 26 of 28 steps that were searched afresh in both codes had the same sort of outcome, though in one a search found only a part of the path. Their r²SCAN+rVV10 barriers and other energies differed by a mean 0.018 eV (under 2%), and by at most 0.05 eV but for two reaction energies (0.13 and 0.28 eV), whose searches probably found different products. The other 2 weren't compared. RPBE has no dispersion term, so can put a state that dispersion binds, as it does a large adsorbed molecule, far too high. The methods' agreement is therefore also counted without it. A value “on a cluster” is a hybrid's on the slab, corrected to the named method on a cluster that is cut from it, and so isn't independent of that hybrid's."], "members": [{"member": "amorphous SiO₂ with 4.1 F per nm²; site 2; (*O)₂SiF₂; bond to *O (a back bond)", "note": "Its own record lists a doubt. It's to the lowest product found. The path's own is -0.75 eV in r²SCAN+rVV10.", "r²SCAN+rVV10": -0.91, "HSE06-D3(BJ)": -0.88, "rev-vdW-DF2": -0.88, "RPBE": -0.44}, {"member": "α-quartz SiO₂(0001) with 9.7 F per nm²; site 1; (*O)₂SiF₂; bond to *O (a back bond)", "note": "Its own record lists a doubt.", "r²SCAN+rVV10": -0.7, "CCSD(T) on a cluster": -0.24, "HSE06-D3(BJ)": -0.6, "rev-vdW-DF2": -0.6, "RPBE": 0.07, "ωB97M-V on a cluster": -0.34}, {"member": "α-quartz SiO₂(0001) with 9.7 geminal silanols per nm²; site 1; (*O)₂SiF₂; bond to *O (a back bond)", "note": "Its own record lists a doubt. It's to the lowest product found, which is at another bond or site than the path. The path's own is -0.42 eV in r²SCAN+rVV10.", "r²SCAN+rVV10": -0.81, "HSE06-D3(BJ)": -0.67, "rev-vdW-DF2": -0.68, "RPBE": 0.13}], "agreement": {"margin": 0.03, "all methods but RPBE and CCSD(T) on a cluster and ωB97M-V on a cluster": {"on_each_member's_sign": {"agree": 3, "disagree": 0}, "on_each_pair's_order": {"agree": 3, "disagree": 0}}, "all methods": {"on_each_member's_sign": {"agree": 1, "disagree": 2}, "on_each_pair's_order": {"agree": 2, "disagree": 1}}, "HSE06-D3(BJ) against r²SCAN+rVV10": {"on_each_member's_sign": {"agree": 3, "disagree": 0}, "on_each_pair's_order": {"agree": 3, "disagree": 0}, "mean_difference": 0.09, "mean_absolute_difference_as_percent_of_the_mean_size": 11.2, "mean_absolute_difference_in_changes_between_members_as_percent_of_their_mean_size": 52.4}, "rev-vdW-DF2 against r²SCAN+rVV10": {"on_each_member's_sign": {"agree": 3, "disagree": 0}, "on_each_pair's_order": {"agree": 3, "disagree": 0}, "mean_difference": 0.0867, "mean_absolute_difference_as_percent_of_the_mean_size": 10.7, "mean_absolute_difference_in_changes_between_members_as_percent_of_their_mean_size": 47.6}, "RPBE against r²SCAN+rVV10": {"on_each_member's_sign": {"agree": 1, "disagree": 2}, "on_each_pair's_order": {"agree": 2, "disagree": 1}, "mean_difference": 0.727, "mean_absolute_difference_as_percent_of_the_mean_size": 90.1, "mean_absolute_difference_in_changes_between_members_as_percent_of_their_mean_size": 223.8}}}]}